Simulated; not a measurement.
{"material": "Ba(110) on B-ended ScB₂(0001) (aluminium diboride structure)", "family": "metal films on borides", "design": {"metal": "Ba(110)", "substrate": "ScB2(0001):B"}, "interface": "Ba(110) on B-ended ScB₂(0001) (aluminium diboride structure)", "metal_structure": "bcc", "model": "A clean film on a clean face, at 0 K. It is strained to a common cell with at least six of its atoms to a layer, and never to a smaller one or a multiple of that, even where the two lattices match, so it usually meets the face at many different sites. The work of adhesion is the work to part them, or twice the metal's surface energy if that is less. The contact angle follows from it by the Young–Dupré equation.", "method": "r²SCAN+rVV10 with PAW at 450 eV, in the DFT code. The learned potential PET-MAD searched for the face's reconstruction and the film's placing, and DFT relaxed the lowest that it found, with the ceramic's lower half held and the film's outer layers rigid. There is no dipole correction. Each material's crystal and surface energy, and an insulator's band edges, were calculated once beforehand, and aren't among this design's timed runs.", "check_against_measurements": {"summary": "The work of adhesion was compared with published wetting, mostly read at second hand (Samsonov 1973, Passerone 2006 and 2007, and others). Nearly all is of liquid drops, whose works were divided by 0.78, the median ratio of the liquids' measured tensions to the calculated surface energies. On 18 pairs, changes were 1.21 J/m² off, against 1.36 for predicting none. All 18 were calculated to wet fully, though 13 were measured at over 90°, perhaps on oxidised faces. Each value is then twice the metal's surface energy, whatever the substrate. With one disputed pair, Cu on TiB₂, the method is no better than predicting no change. The height is unchecked. Those pairs are all on TiB₂, ZrB₂ and HfB₂, so the other borides are unchecked, as are films of Sb, Bi and compounds.", "properties": {"work of adhesion": {"bar": "missed, with an error in a change of 1.21 J/m² where at most 0.45 was allowed, and 55% of signs right where 80% were needed", "least_change_taken_as_resolved": "1.3 J/m²"}}}, "warnings": ["This face's ending names its highest atoms, or an ionic crystal's highest cation, which needn't make up its whole outer plane."], "work_of_adhesion_J_per_m2": 0.8, "work_to_part_J_per_m2": 2.99, "work_to_part_before_sides_relax_J_per_m2": 3.19, "work_to_part_by_PET_MAD_J_per_m2": 2.73, "given_back_as_sides_relax_J_per_m2": {"film": 0.1, "ceramic": 0.1}, "contact_angle_degrees": 0, "metal_surface_energy_J_per_m2": 0.4, "ceramic_surface_energy_mean_of_both_faces_J_per_m2": 3.67, "first_layer_above_highest_ceramic_atom_angstrom": 2.29, "first_layer_to_nearest_ceramic_atom": {"Ba–B": {"least_angstrom": 2.63, "mean_angstrom": 2.74, "film_atoms": 6, "film_atoms_near_the_least": 6, "near_means_within_angstrom": 0.35}, "Ba–Sc": {"least_angstrom": 4.09, "mean_angstrom": 4.23, "film_atoms": 6, "film_atoms_near_the_least": 5, "near_means_within_angstrom": 0.35}}, "in_the_top_angstrom_of_a_cell_of_the_bare_face": "2 B", "area_angstrom2": 102.4, "film_principal_strains": [0.0004, -0.0382], "angle_as_laid_between_film_shortest_in_plane_bond_and_face_shortest_repeat_degrees": 0.0, "k_mesh": [3, 2, 1], "crystals": ["ScB₂ is indexed in P6/mmm, with a = 3.139 Å, c = 3.518 Å, as DFT relaxed it. It started from the Crystallography Open Database's entry 1510831, which PET-MAD relaxed first."], "structure_relaxed_by_PET_MAD": {"cell_angstrom": [[6.279, 5.438, 0.0], [-6.279, 10.875, 0.0], [0.0, 0.0, 33.098]], "elements": ["B", "B", "B", "B", "B", "B", "B", "B", "B", "B", "B", "B", "B", "B", "B", "B", "B", "B", "B", "B", "B", "B", "B", "B", "Sc", "Sc", "Sc", "Sc", "Sc", "Sc", "Sc", "Sc", "Sc", "Sc", "Sc", "Sc", "B", "B", "B", "B", "B", "B", "B", "B", "B", "B", "B", "B", "B", "B", "B", "B", "B", "B", "B", "B", "B", "B", "B", "B", "Sc", "Sc", "Sc", "Sc", "Sc", "Sc", "Sc", "Sc", "Sc", "Sc", "Sc", "Sc", "B", "B", "B", "B", "B", "B", "B", "B", "B", "B", "B", "B", "B", "B", "B", "B", "B", "B", "B", "B", "B", "B", "B", "B", "Sc", "Sc", "Sc", "Sc", "Sc", "Sc", "Sc", "Sc", "Sc", "Sc", "Sc", "Sc", "Ba", "Ba", "Ba", "Ba", "Ba", "Ba", "Ba", "Ba", "Ba", "Ba", "Ba", "Ba", "Ba", "Ba", "Ba", "Ba", "Ba", "Ba", "Ba", "Ba", "Ba", "Ba", "Ba", "Ba"], "positions_angstrom": [[1.588, 11.777, 14.45], [-3.108, 9.072, 14.246], [-1.584, 11.777, 14.35], [3.146, 9.037, 14.315], [-1.54, 6.352, 14.249], [0.015, 9.023, 14.247], [4.693, 6.35, 14.285], [-0.004, 3.637, 14.255], [1.557, 6.338, 14.121], [-0.006, 14.526, 14.373], [-4.704, 11.782, 14.259], [3.104, 3.649, 14.278], [-3.116, 7.253, 14.335], [-1.591, 9.962, 14.257], [-0.003, 12.693, 14.447], [-1.543, 4.502, 14.227], [0.002, 7.242, 14.284], [1.59, 9.945, 14.365], [-0.01, 1.818, 14.113], [1.56, 4.523, 14.279], [3.166, 7.263, 14.231], [-4.718, 10.009, 14.251], [-3.169, 12.681, 14.291], [4.706, 4.568, 14.335], [1.561, 13.587, 12.634], [-3.133, 10.883, 12.558], [-1.566, 13.598, 12.63], [3.134, 10.876, 12.612], [-1.568, 8.154, 12.557], [0.013, 10.885, 12.638], [4.706, 8.158, 12.534], [-0.005, 5.435, 12.537], [1.578, 8.164, 12.564], [6.269, 5.427, 12.564], [1.573, 2.721, 12.555], [3.142, 5.435, 12.565], [1.571, 11.781, 10.78], [-3.141, 9.059, 10.77], [-1.561, 11.781, 10.773], [3.14, 9.066, 10.756], [-1.574, 6.344, 10.759], [0.003, 9.066, 10.765], [4.711, 6.339, 10.75], [0.002, 3.622, 10.746], [1.571, 6.343, 10.749], [0.003, 14.492, 10.772], [-4.707, 11.776, 10.758], [3.144, 3.62, 10.757], [-3.144, 7.249, 10.77], [-1.564, 9.971, 10.771], [0.001, 12.685, 10.782], [-1.572, 4.533, 10.751], [0.001, 7.252, 10.754], [1.569, 9.973, 10.769], [0.003, 1.808, 10.749], [1.572, 4.529, 10.749], [3.138, 7.247, 10.751], [-4.708, 9.962, 10.767], [-3.132, 12.687, 10.765], [4.709, 4.524, 10.762], [-4.709, 8.156, 9.002], [-3.139, 10.875, 9.002], [-1.57, 13.594, 9.002], [-3.139, 5.438, 9.002], [-1.57, 8.156, 9.002], [-0.0, 10.875, 9.002], [-1.57, 2.719, 9.002], [-0.0, 5.438, 9.002], [1.57, 8.156, 9.002], [0.0, 0.0, 9.002], [1.57, 2.719, 9.002], [3.139, 5.438, 9.002], [1.57, 11.782, 7.219], [-3.139, 9.063, 7.219], [-1.569, 11.782, 7.219], [3.14, 9.063, 7.219], [-1.569, 6.344, 7.219], [0.0, 9.063, 7.219], [4.709, 6.344, 7.219], [0.0, 3.625, 7.219], [1.57, 6.344, 7.219], [0.0, 14.501, 7.219], [-4.709, 11.782, 7.219], [3.14, 3.625, 7.219], [-3.14, 7.25, 7.218], [-1.57, 9.969, 7.218], [-0.001, 12.688, 7.218], [-1.57, 4.531, 7.218], [-0.001, 7.25, 7.218], [1.569, 9.969, 7.218], [-0.001, 1.812, 7.218], [1.569, 4.531, 7.218], [3.139, 7.25, 7.218], [-4.71, 9.969, 7.218], [-3.14, 12.688, 7.218], [4.708, 4.531, 7.218], [1.57, 13.594, 5.5], [-3.139, 10.875, 5.5], [-1.57, 13.594, 5.5], [3.139, 10.875, 5.5], [-1.57, 8.156, 5.5], [-0.0, 10.875, 5.5], [4.709, 8.156, 5.5], [-0.0, 5.437, 5.5], [1.57, 8.156, 5.5], [-0.0, 16.313, 5.5], [1.57, 2.718, 5.5], [3.139, 5.437, 5.5], [1.904, 14.166, 16.684], [3.739, 10.771, 16.651], [6.392, 7.281, 16.689], [6.029, 15.735, 16.68], [8.26, 11.874, 16.677], [4.315, 19.159, 16.658], [2.995, 16.758, 20.464], [5.144, 13.127, 20.448], [7.224, 9.529, 20.517], [0.941, 12.215, 20.583], [3.052, 8.599, 20.527], [5.107, 4.982, 20.503], [1.985, 14.495, 24.056], [4.078, 10.87, 24.056], [6.17, 7.245, 24.056], [6.17, 15.401, 24.056], [8.263, 11.776, 24.056], [4.078, 19.026, 24.056], [3.031, 16.761, 27.598], [5.124, 13.136, 27.598], [7.217, 9.51, 27.598], [0.938, 12.229, 27.598], [3.031, 8.604, 27.598], [5.124, 4.979, 27.598]]}, "structure_relaxed_by_DFT": {"cell_angstrom": [[6.279, 5.438, 0.0], [-6.279, 10.875, 0.0], [0.0, 0.0, 33.098]], "elements": ["B", "B", "B", "B", "B", "B", "B", "B", "B", "B", "B", "B", "B", "B", "B", "B", "B", "B", "B", "B", "B", "B", "B", "B", "Sc", "Sc", "Sc", "Sc", "Sc", "Sc", "Sc", "Sc", "Sc", "Sc", "Sc", "Sc", "B", "B", "B", "B", "B", "B", "B", "B", "B", "B", "B", "B", "B", "B", "B", "B", "B", "B", "B", "B", "B", "B", "B", "B", "Sc", "Sc", "Sc", "Sc", "Sc", "Sc", "Sc", "Sc", "Sc", "Sc", "Sc", "Sc", "B", "B", "B", "B", "B", "B", "B", "B", "B", "B", "B", "B", "B", "B", "B", "B", "B", "B", "B", "B", "B", "B", "B", "B", "Sc", "Sc", "Sc", "Sc", "Sc", "Sc", "Sc", "Sc", "Sc", "Sc", "Sc", "Sc", "Ba", "Ba", "Ba", "Ba", "Ba", "Ba", "Ba", "Ba", "Ba", "Ba", "Ba", "Ba", "Ba", "Ba", "Ba", "Ba", "Ba", "Ba", "Ba", "Ba", "Ba", "Ba", "Ba", "Ba"], "positions_angstrom": [[1.585, 11.776, 14.372], [-3.119, 9.074, 14.172], [-1.586, 11.775, 14.283], [3.142, 9.042, 14.239], [-1.554, 6.354, 14.188], [0.007, 9.033, 14.169], [4.69, 6.356, 14.204], [-0.006, 3.628, 14.195], [1.563, 6.35, 14.064], [-0.01, 14.519, 14.3], [-4.713, 11.778, 14.187], [3.106, 3.646, 14.233], [-3.12, 7.249, 14.259], [-1.589, 9.961, 14.189], [-0.006, 12.691, 14.377], [-1.551, 4.512, 14.167], [0.007, 7.249, 14.215], [1.588, 9.954, 14.282], [-0.014, 1.818, 14.046], [1.558, 4.527, 14.214], [3.147, 7.253, 14.162], [-4.717, 10.0, 14.179], [-3.17, 12.677, 14.237], [4.696, 4.564, 14.278], [1.555, 13.58, 12.594], [-3.132, 10.881, 12.523], [-1.57, 13.595, 12.593], [3.133, 10.878, 12.565], [-1.574, 8.155, 12.523], [0.012, 10.89, 12.596], [4.702, 8.159, 12.504], [-0.004, 5.44, 12.52], [1.574, 8.169, 12.52], [6.263, 5.426, 12.536], [1.573, 2.719, 12.526], [3.136, 5.431, 12.526], [1.566, 11.785, 10.763], [-3.145, 9.062, 10.753], [-1.565, 11.786, 10.761], [3.138, 9.068, 10.741], [-1.576, 6.345, 10.748], [0.0, 9.07, 10.755], [4.707, 6.342, 10.736], [-0.0, 3.626, 10.734], [1.568, 6.345, 10.737], [-0.002, 14.496, 10.759], [-4.71, 11.78, 10.741], [3.141, 3.623, 10.746], [-3.145, 7.249, 10.754], [-1.567, 9.973, 10.752], [-0.001, 12.687, 10.767], [-1.573, 4.534, 10.74], [-0.002, 7.253, 10.736], [1.568, 9.975, 10.752], [-0.0, 1.81, 10.738], [1.569, 4.531, 10.737], [3.138, 7.25, 10.736], [-4.712, 9.964, 10.757], [-3.135, 12.689, 10.754], [4.706, 4.525, 10.752], [-4.709, 8.156, 9.002], [-3.139, 10.875, 9.002], [-1.57, 13.594, 9.002], [-3.139, 5.438, 9.002], [-1.57, 8.156, 9.002], [0.0, 10.875, 9.002], [-1.57, 2.719, 9.002], [0.0, 5.438, 9.002], [1.57, 8.156, 9.002], [0.0, 0.0, 9.002], [1.57, 2.719, 9.002], [3.139, 5.438, 9.002], [1.57, 11.782, 7.219], [-3.139, 9.063, 7.219], [-1.569, 11.782, 7.219], [3.14, 9.063, 7.219], [-1.569, 6.344, 7.219], [0.0, 9.063, 7.219], [4.709, 6.344, 7.219], [0.0, 3.625, 7.219], [1.57, 6.344, 7.219], [0.0, 14.501, 7.219], [-4.709, 11.782, 7.219], [3.14, 3.625, 7.219], [-3.14, 7.25, 7.218], [-1.57, 9.969, 7.218], [-0.001, 12.688, 7.218], [-1.57, 4.531, 7.218], [-0.001, 7.25, 7.218], [1.569, 9.969, 7.218], [-0.001, 1.812, 7.218], [1.569, 4.531, 7.218], [3.139, 7.25, 7.218], [-4.71, 9.969, 7.218], [-3.14, 12.688, 7.218], [4.708, 4.531, 7.218], [1.57, 13.594, 5.5], [-3.139, 10.875, 5.5], [-1.57, 13.594, 5.5], [3.139, 10.875, 5.5], [-1.57, 8.156, 5.5], [0.0, 10.875, 5.5], [4.709, 8.156, 5.5], [0.0, 5.437, 5.5], [1.57, 8.156, 5.5], [0.0, 16.313, 5.5], [1.57, 2.718, 5.5], [3.139, 5.437, 5.5], [1.936, 14.178, 16.654], [3.761, 10.74, 16.651], [6.38, 7.214, 16.671], [6.039, 15.668, 16.662], [8.303, 11.746, 16.68], [4.317, 19.13, 16.662], [3.02, 16.754, 20.548], [5.121, 13.113, 20.539], [7.21, 9.507, 20.585], [0.933, 12.224, 20.658], [3.028, 8.599, 20.58], [5.121, 4.992, 20.573], [1.987, 14.498, 24.11], [4.08, 10.874, 24.11], [6.172, 7.248, 24.11], [6.172, 15.405, 24.11], [8.265, 11.78, 24.11], [4.08, 19.03, 24.11], [3.033, 16.764, 27.652], [5.126, 13.139, 27.652], [7.219, 9.514, 27.652], [0.94, 12.233, 27.652], [3.033, 8.608, 27.652], [5.126, 4.983, 27.652]]}, "work_of_adhesion_is_capped": "The calculated work to part is larger than the metal's own work of cohesion, so the work of adhesion is the latter. The work to part is the interface's, and a margin of under about 0.1 J/m² doesn't settle which would break first.", "notes_on_the_results": {"warnings": ["The ceramic's top, from which the height is taken, is at its highest B, and 0.22 Å above the bare face's. Of the atoms in its outer 1 Å, 7 of 24 B have risen by 0.10 to 0.22 Å and 1 of 24 B has sunk by 0.11 Å. The rest have kept their heights within 0.1 Å."]}, "run_times": ["search of a film's placings with PET-MAD (132 atoms): 100 s on 16 vCPUs (AMD EPYC).", "r²SCAN+rVV10 relaxation of a slab, 5 runs (24 to 132 atoms): 16 to 197 s each on 16 vCPUs (AMD EPYC, Intel Xeon)."]}